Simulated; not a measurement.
{"formula": "C10H16Cu3N10Zn", "space_group": "P-1", "property": "electric field gradients and quadrupole couplings", "method": {"name": "r²SCAN+rVV10", "program": "dft", "known_error": "In our tests on 74 crystals, none a known magnet or with a U, 83 quadrupole couplings lay typically 10% from the measured ones, but small ones can be far off, and in four salts with nearly degenerate d orbitals Fe's Mössbauer splittings were mostly 1.6 to 3 times too large."}, "notes": ["The gradients are for atoms at rest. Vzz is the tensor's principal value of largest size. A coupling is the size of eQVzz/h, for the isotope's tabulated quadrupole moment Q (Stone, IAEA, INDC(NDS)-0833, 2021). A site's number counts its element's sites in the structure's order.", "The gradients are those of the magnetic state, whose order, uneven filling of the orbitals or slight distortion can give a site a gradient or an asymmetry that the structure's symmetry forbids. Where it makes a site's atoms differ, the largest is given. An NQR line leaves out the hyperfine field of that order, which would split it.", "Our tests had no ²H, and no ¹⁴N in a molecule. Where water or a CH₃, NH₃ or NH₄ group turns, a measured coupling is an average, and can be far smaller.", "The remaining notes are on the crystal's structure and ground state.", "Without a U, the gap in r²SCAN+rVV10 of a compound with moments on an open d shell can be several times too narrow.", "r²SCAN+rVV10 can choose the wrong magnetic order, or give one to a crystal that really has none."], "caution": "The crystal's structure or ground state is in some doubt; see the notes after the results.", "structure": {"cell": {"a": 8.417, "b": 9.877, "c": 10.796, "alpha": 87.14, "beta": 84.4, "gamma": 67.2}, "sites": [["Cu", "1a", 0, 0, 0], ["Cu", "1b", 0, 0, 0.5], ["Cu", "2i", 0.3362, 0.3206, 0.1808], ["Cu", "2i", 0.4578, 0.8427, 0.6655], ["Zn", "2i", 0.2987, 0.4124, 0.7321], ["C", "2i", -0.003, 0.7186, 0.4605], ["C", "2i", 0.0875, 0.6938, 0.9802], ["C", "2i", 0.1002, 0.4214, 0.2423], ["C", "2i", 0.1851, 0.6985, 0.4416], ["C", "2i", 0.2171, 0.7081, 0.0612], ["C", "2i", 0.2213, 0.9397, 0.721], ["C", "2i", 0.3488, 0.3161, 0.0039], ["C", "2i", 0.3952, 0.0983, 0.2323], ["C", "2i", 0.442, 0.2279, 0.494], ["C", "2i", 0.4998, 0.3868, 0.2444], ["N", "2i", 0.048, 0.5181, 0.7321], ["N", "2i", 0.0704, 0.1706, 0.0087], ["N", "2i", 0.0932, 0.156, 0.4555], ["N", "2i", 0.0798, 0.9946, 0.7669], ["N", "2i", 0.1896, 0.842, 0.4013], ["N", "2i", 0.2365, 0.8477, 0.0275], ["N", "2i", 0.3469, 0.0061, 0.2116], ["N", "2i", 0.3388, 0.3232, 0.8967], ["N", "2i", 0.384, 0.286, 0.5888], ["N", "2i", 0.4189, 0.5471, 0.7309], ["H", "2i", -0.0179, 0.6191, 0.4975], ["H", "2i", 0.0619, 0.2531, 0.6277], ["H", "2i", 0.06, 0.596, 0.0053], ["H", "2i", 0.0717, 0.1874, 0.3652], ["H", "2i", 0.1396, 0.6852, 0.8831], ["H", "2i", 0.1444, 0.1591, 0.0808], ["H", "2i", 0.1457, 0.1742, 0.9299], ["H", "2i", 0.1681, 0.7126, 0.1592], ["H", "2i", 0.1528, 0.8696, 0.3132], ["H", "2i", 0.2236, 0.1201, 0.4587], ["H", "2i", 0.2465, 0.6678, 0.5292], ["H", "2i", 0.2566, 0.6122, 0.3744], ["H", "2i", 0.2927, 0.8801, 0.0941], ["H", "2i", 0.31, 0.8423, 0.4017], ["H", "2i", 0.3149, 0.8354, 0.9472], ["H", "2i", 0.3403, 0.6137, 0.0501]], "relaxed_in": "r²SCAN+rVV10", "starting_structure": "a measured one from the Crystallography Open Database"}, "values": {"sites": {"Cu1": {"Vzz_1e21_V_per_m2": -6.84, "asymmetry": 0.16, "Vzz_axis": "at 90° to its shortest bond (to N)", "isotope": "63Cu", "quadrupole_coupling_size_MHz": 36.4, "highest_NQR_line_MHz": 18.3}, "Cu2": {"Vzz_1e21_V_per_m2": -2.51, "asymmetry": 0.46, "Vzz_axis": "at 88° to its shortest bond (to N)", "isotope": "63Cu", "quadrupole_coupling_size_MHz": 13.3, "highest_NQR_line_MHz": 6.9}, "Cu3": {"Vzz_1e21_V_per_m2": 7.12, "asymmetry": 0.28, "Vzz_axis": "towards a neighbouring C", "isotope": "63Cu", "quadrupole_coupling_size_MHz": 37.9, "highest_NQR_line_MHz": 19.2}, "Cu4": {"Vzz_1e21_V_per_m2": 11.9, "asymmetry": 0.56, "Vzz_axis": "at 89° to its shortest bond (to C)", "isotope": "63Cu", "quadrupole_coupling_size_MHz": 63.2, "highest_NQR_line_MHz": 33.3}, "Zn": {"Vzz_1e21_V_per_m2": -2.11, "asymmetry": 0.76, "isotope": "67Zn", "quadrupole_coupling_size_MHz": 6.22, "highest_NQR_line_MHz": 1.71}, "C1": {"Vzz_1e21_V_per_m2": 3.03, "asymmetry": 0.23}, "C2": {"Vzz_1e21_V_per_m2": 2.93, "asymmetry": 0.23}, "C3": {"Vzz_1e21_V_per_m2": -6.81, "asymmetry": 0.02}, "C4": {"Vzz_1e21_V_per_m2": 2.9, "asymmetry": 0.25}, "C5": {"Vzz_1e21_V_per_m2": 2.7, "asymmetry": 0.23}, "C6": {"Vzz_1e21_V_per_m2": -6.55, "asymmetry": 0.01}, "C7": {"Vzz_1e21_V_per_m2": -6.77, "asymmetry": 0.02}, "C8": {"Vzz_1e21_V_per_m2": -5.81, "asymmetry": 0.08}, "C9": {"Vzz_1e21_V_per_m2": -6.68, "asymmetry": 0.01}, "C10": {"Vzz_1e21_V_per_m2": -6.37, "asymmetry": 0.03}, "N1": {"Vzz_1e21_V_per_m2": -4.86, "asymmetry": 0.16, "isotope": "14N", "quadrupole_coupling_size_MHz": 2.4, "highest_NQR_line_MHz": 1.9}, "N2": {"Vzz_1e21_V_per_m2": -6.16, "asymmetry": 0.32, "isotope": "14N", "quadrupole_coupling_size_MHz": 3.04, "highest_NQR_line_MHz": 2.53}, "N3": {"Vzz_1e21_V_per_m2": -5.76, "asymmetry": 0.27, "isotope": "14N", "quadrupole_coupling_size_MHz": 2.84, "highest_NQR_line_MHz": 2.33}, "N4": {"Vzz_1e21_V_per_m2": -8.13, "asymmetry": 0.04, "isotope": "14N", "quadrupole_coupling_size_MHz": 4.02, "highest_NQR_line_MHz": 3.06}, "N5": {"Vzz_1e21_V_per_m2": -5.43, "asymmetry": 0.46, "isotope": "14N", "quadrupole_coupling_size_MHz": 2.69, "highest_NQR_line_MHz": 2.32}, "N6": {"Vzz_1e21_V_per_m2": -5.87, "asymmetry": 0.48, "isotope": "14N", "quadrupole_coupling_size_MHz": 2.9, "highest_NQR_line_MHz": 2.53}, "N7": {"Vzz_1e21_V_per_m2": -8.55, "asymmetry": 0.24, "isotope": "14N", "quadrupole_coupling_size_MHz": 4.23, "highest_NQR_line_MHz": 3.42}, "N8": {"Vzz_1e21_V_per_m2": -4.85, "asymmetry": 0.07, "isotope": "14N", "quadrupole_coupling_size_MHz": 2.4, "highest_NQR_line_MHz": 1.84}, "N9": {"Vzz_1e21_V_per_m2": -4.77, "asymmetry": 0.13, "isotope": "14N", "quadrupole_coupling_size_MHz": 2.36, "highest_NQR_line_MHz": 1.84}, "N10": {"Vzz_1e21_V_per_m2": -4.86, "asymmetry": 0.14, "isotope": "14N", "quadrupole_coupling_size_MHz": 2.4, "highest_NQR_line_MHz": 1.89}, "H1": {"Vzz_1e21_V_per_m2": 2.74, "asymmetry": 0.05, "isotope": "2H", "quadrupole_coupling_size_MHz": 0.19, "highest_NQR_line_MHz": 0.145}, "H2": {"Vzz_1e21_V_per_m2": 2.7, "asymmetry": 0.06, "isotope": "2H", "quadrupole_coupling_size_MHz": 0.187, "highest_NQR_line_MHz": 0.143}, "H3": {"Vzz_1e21_V_per_m2": 2.71, "asymmetry": 0.05, "isotope": "2H", "quadrupole_coupling_size_MHz": 0.187, "highest_NQR_line_MHz": 0.143}, "H4": {"Vzz_1e21_V_per_m2": 3.45, "asymmetry": 0.09, "isotope": "2H", "quadrupole_coupling_size_MHz": 0.238, "highest_NQR_line_MHz": 0.184}, "H5": {"Vzz_1e21_V_per_m2": 2.7, "asymmetry": 0.05, "isotope": "2H", "quadrupole_coupling_size_MHz": 0.186, "highest_NQR_line_MHz": 0.142}, "H6": {"Vzz_1e21_V_per_m2": 3.36, "asymmetry": 0.11, "isotope": "2H", "quadrupole_coupling_size_MHz": 0.232, "highest_NQR_line_MHz": 0.18}, "H7": {"Vzz_1e21_V_per_m2": 3.5, "asymmetry": 0.11, "isotope": "2H", "quadrupole_coupling_size_MHz": 0.242, "highest_NQR_line_MHz": 0.188}, "H8": {"Vzz_1e21_V_per_m2": 2.73, "asymmetry": 0.06, "isotope": "2H", "quadrupole_coupling_size_MHz": 0.189, "highest_NQR_line_MHz": 0.144}, "H9": {"Vzz_1e21_V_per_m2": 3.28, "asymmetry": 0.1, "isotope": "2H", "quadrupole_coupling_size_MHz": 0.226, "highest_NQR_line_MHz": 0.175}, "H10": {"Vzz_1e21_V_per_m2": 3.45, "asymmetry": 0.09, "isotope": "2H", "quadrupole_coupling_size_MHz": 0.238, "highest_NQR_line_MHz": 0.184}, "H11": {"Vzz_1e21_V_per_m2": 2.64, "asymmetry": 0.05, "isotope": "2H", "quadrupole_coupling_size_MHz": 0.183, "highest_NQR_line_MHz": 0.139}, "H12": {"Vzz_1e21_V_per_m2": 2.67, "asymmetry": 0.05, "isotope": "2H", "quadrupole_coupling_size_MHz": 0.184, "highest_NQR_line_MHz": 0.14}, "H13": {"Vzz_1e21_V_per_m2": 3.03, "asymmetry": 0.12, "isotope": "2H", "quadrupole_coupling_size_MHz": 0.209, "highest_NQR_line_MHz": 0.163}, "H14": {"Vzz_1e21_V_per_m2": 3.46, "asymmetry": 0.08, "isotope": "2H", "quadrupole_coupling_size_MHz": 0.239, "highest_NQR_line_MHz": 0.184}, "H15": {"Vzz_1e21_V_per_m2": 3.43, "asymmetry": 0.1, "isotope": "2H", "quadrupole_coupling_size_MHz": 0.237, "highest_NQR_line_MHz": 0.184}, "H16": {"Vzz_1e21_V_per_m2": 2.68, "asymmetry": 0.04, "isotope": "2H", "quadrupole_coupling_size_MHz": 0.185, "highest_NQR_line_MHz": 0.141}}}, "ground_state": {"method": "r²SCAN+rVV10", "program": "dft", "energy_above_hull_meV_per_atom": 186, "magnetic_order": "ferromagnetic", "kind_of_order_is_decided_in_this_method": false}, "notes_on_the_results": {"notes": ["By Löwdin's projections, Cu1's d orbitals hold 9.35 electrons, and dxy + dx²−y² − (dxz + dyz)/2 − dz² is −0.54, with z along the axis of Vzz; Cu3's d orbitals hold 9.57 electrons, and dxy + dx²−y² − (dxz + dyz)/2 − dz² is −0.04, with z along the axis of Vzz; Cu4's d orbitals hold 9.61 electrons, and dxy + dx²−y² − (dxz + dyz)/2 − dz² is −0.08, with z along the axis of Vzz. These counts move charge from anions to cations, so they compare only between sites with like neighbours, and to about 0.03 electron. A positive imbalance makes Vzz more positive, but uneven p orbitals, which aren't counted, often outweigh it.", "The remaining notes are on the crystal's structure and ground state.", "Its volume ends 6% smaller than in the measured structure from which it began.", "The magnetic order is undecided, since the lowest states are too close to rank with confidence."]}, "run_times": {"this_property": ["r²SCAN+rVV10 single point with electric field gradients (80 atoms, 64 k-points, spin-polarised): 3.4 min on 16 vCPUs (AMD EPYC).", "r²SCAN+rVV10 single point (80 atoms, 64 k-points, spin-polarised): 4.3 min on 16 vCPUs (AMD EPYC).", "Together these used 2.1 vCPU-hours."]}}